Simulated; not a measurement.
{"material": "amorphous Si₅₅Ge₃₄Ca₁₁ oxide", "nominal_atomic_percent": {"Ca": 3.81, "Ge": 11.76, "O": 65.4, "Si": 19.03}, "how_its_cells_were_made": "The learned potential PET-MAD-S 1.6 cooled 6 melts of about 100 atoms (starting temperature 3900 to 4500 K) at 87 to 98 K/ps, with its pressure corrected to DFT's, to 45% of their starting temperature, and then to 300 K in a few ps. VASP, in r²SCAN+rVV10 without spin, then relaxed each glass's atoms and volume at 0 K. Springs kept the hot anions from pairing. So fast a quench leaves more disorder than a real glass has, and the composition may really crystallise or unmix.", "cells": 6, "density": {"method": "The volume that VASP's r²SCAN+rVV10 gave after the learned potential's quench.", "known_error": "It was 4% from the measured density (root mean square) in 45 oxide glasses and dense films.", "g_per_cm3": 2.95}, "thermal_conductivity": {"method": "Calculated by the harmonic theory of Allen and Feldman, in r²SCAN+rVV10 without spin, by our plane-wave PAW DFT code. That relaxed each cell's atoms again at its volume, to 0.003 eV/Å, and found its force constants by perturbation theory, at 500 eV and Γ. They were interpolated to 4×4×4 wavevectors, with the long-ranged forces of the Born charges. A mode's diffusivity sums its couplings to the others by the heat flux, and we gave that sum's delta function a Gaussian's standard deviation of 1.3 to 1.4 meV, which is four spacings of the lower half of the modes. The modes have Bose–Einstein statistics, and the structure is frozen at every temperature. Anharmonicity, the long free paths of sound waves, any electrons' heat and a film's interfaces are left out.", "known_error": "It usually reads low, and it failed its check on films. For about 55 bulk oxide glasses at room temperature, it gave a median 0.8 of the measured value, and 0.65 to 1.1 for eight in ten. About a quarter of those were measured as diffusivities, which we multiplied by our own heat capacities. For 19 oxide and nitride films the median was 0.8 too, but that range was 0.5 to 1.6, and it predicted the changes between one laboratory's films no better than assuming none. In–Zn and In–Ga–Zn oxides read 0.45 to 0.75, and no oxide of Hf or Zr could be checked. Other temperatures are nearly unchecked, and the cold values can be much lower still, as Si₃N₄'s was at 100 K.", "numerical_tests": "In tests on three to fourteen oxide cells each, other k-points, a higher cutoff or HSE06 moved the value at 300 K by under 2%. Twice the atoms moved Al₂O₃'s by 2%, and SiO₂'s by −1 ± 8%. VASP's force constants, with our own sum, agreed within 3% in two cells.", "at_300_k_w_per_m_k": 0.704, "its_standard_error_over_the_cells": 0.01, "by_cell_at_300_k_w_per_m_k": {"1": 0.692, "2": 0.707, "3": 0.699, "4": 0.76, "5": 0.683, "6": 0.681}, "thermal_diffusivity_at_300_k_mm2_per_s": 0.384, "by_temperature_w_per_m_k": {"100 K": 0.401, "150 K": 0.528, "200 K": 0.608, "250 K": 0.663, "300 K": 0.704, "400 K": 0.759, "500 K": 0.794, "600 K": 0.817}}, "minimum_thermal_conductivity": {"method": "Cahill and Pohl's formula, for comparison, with the speeds of sound from Voigt's averages of VASP's r²SCAN+rVV10 elastic constants. For those a learned potential proposed how the ions follow a strain.", "known_error": "For about 75 oxides and nitrides, the value at 300 K was a median 1.0 times the measured one, and 0.7 to 1.6 for eight in ten. Such cells' Young's moduli average about a fifth under the measured ones, so the speeds are probably a tenth low.", "longitudinal_and_transverse_speeds_km_per_s": [4.89, 2.93], "at_300_k_w_per_m_k": 0.91, "at_high_temperature_w_per_m_k": 1.0}, "thermodynamics": {"method": "Our harmonic sums over the same r²SCAN+rVV10 modes of our DFT code, at constant volume.", "known_error": "They weren't checked against measurements. They leave out anharmonicity, expansion, the glass transition and the configurational entropy.", "heat_capacity_j_per_g_k": {"100 K": 0.247, "150 K": 0.373, "200 K": 0.473, "250 K": 0.555, "300 K": 0.622, "400 K": 0.721, "500 K": 0.787, "600 K": 0.83}, "vibrational_entropy_at_300_k_j_per_k_and_mole_of_atoms": 16.5, "zero_point_energy_mev_per_atom": 91.9}, "vibrations": {"method": "Our sums over the same harmonic r²SCAN+rVV10 modes and Allen–Feldman diffusivities of our DFT code, with the cells pooled. A participation ratio is 1 where all atoms share a mode's energy equally.", "known_error": "They weren't checked against measurements. In four cells of various glasses, VASP's wavenumbers agreed within about 5 cm⁻¹ (root mean square). So small a cell describes the lowest band poorly, and overstates a localised mode's participation ratio.", "columns": ["per cent of the modes", "their mean diffusivity in mm²/s", "per cent of the conductivity at 300 K", "their mean participation ratio at Γ", "per cent of the infrared intensity at Γ, by the Born charges of every cell"], "by_wavenumber_per_cm": {"0 to 100": [7.9, 0.742, 23.3, 0.42, 0.3], "100 to 200": [14.3, 0.571, 31.6, 0.43, 1.6], "200 to 300": [14.3, 0.404, 20.8, 0.43, 4.2], "300 to 400": [13.2, 0.274, 11.7, 0.41, 7.1], "400 to 500": [10.0, 0.215, 6.1, 0.34, 7.6], "500 to 600": [5.8, 0.124, 1.7, 0.23, 3.7], "600 to 700": [6.8, 0.12, 1.6, 0.2, 4.4], "700 to 800": [5.0, 0.101, 0.8, 0.17, 5.6], "800 to 900": [5.0, 0.079, 0.5, 0.09, 12.2], "900 to 1000": [5.6, 0.114, 0.6, 0.11, 20.2], "1000 to 1100": [6.8, 0.206, 0.9, 0.16, 21.5], "1100 to 1200": [4.6, 0.24, 0.6, 0.13, 10.5], "1200 to 1300": [0.5, 0.111, 0.0, 0.04, 1.2]}}, "dielectric_response": {"method": "Perturbation theory in r²SCAN+rVV10 by our DFT code, on a shifted 2×2×2 mesh, with the ions' part from the harmonic modes at Γ. One soft mode can dominate that part in a cell, so these are medians over every cell.", "known_error": "These weren't themselves checked against measurements. In 356 oxide cells both constants were a median 2% above those of a method in VASP, whose static constant erred by about 25% against measured oxides. That one was 1.6 to 1.8 times too high for five of nine films with much La or Zr, and only 0.4 to 0.6 of the four highest measured constants, those of Nb₂O₅, SrTa₂O₆, LaLuO₃ and a bismuth borate.", "electronic_dielectric_constant": 2.45, "static_dielectric_constant": 5.52, "mean_born_charges_e": {"Ca": 2.34, "Ge": 3.25, "O": -1.67, "Si": 3.25}}, "run_times": ["r²SCAN+rVV10 relaxation, perturbation theory with a field and Allen–Feldman sums in our DFT code, 6 runs (98 to 101 atoms): 436 to 675 s each on 16 vCPUs (AMD EPYC)."]}